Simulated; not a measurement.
{"formula": "Sc3IrC4", "space_group": "Immm", "property": "optical response and colour of a metal", "method": {"name": "r²SCAN", "program": "dft", "known_error": "In our tests on 21 metals, its reflectance near 633 nm missed the measured one by 4 percentage points in the median, but by 19 to 28 in copper, TiN and AuAl₂, and in an earlier test by 38 in VN."}, "notes": ["The spectrum is that of independent particles, without local fields or spin–orbit coupling. The free electrons' damping isn't calculated, but taken as 0.1 eV. The transitions between bands are smeared by 0.1 eV, and their lifetimes, which would smooth peaks and dips, are left out.", "A reflectance is a flat surface's at normal incidence, and the colour is that of its mirror reflection in daylight. They and ε are means over polarisations. The film is free-standing and has that mean ε, and the sunlight is AM1.5G. The sphere is far smaller than the wavelength, and a value for a range is a mean over photon energy. The dip is the lowest clear local minimum from 390 to 750 nm, and its place is only rough.", "The lowest plasmon is taken as the first energy at which ε₁ rises through zero with an ε₂ under 2, or under 5 if that zero is sharp. The strongest peak of energy loss can lie far higher. Over 8 eV ε₁ often grazes zero, so the plasmon can be many eV wide, and another zero could have counted. Its energy hasn't been tested against measurement.", "The remaining notes are on the crystal's structure and ground state.", "A measured crystal that otherwise matches it is reported with a distortion to a lower symmetry, which the calculated one lacks."], "values": {"unscreened_plasma_energy_of_free_electrons_eV": 3.7, "least_unscreened_plasma_energy_over_polarisations_eV": 1.61, "polarisation_of_plasmon_and_onset": "along b", "lowest_plasmon_eV": 14.19, "interband_onset_eV": null, "reflectance_percent": {"450 nm": 43, "550 nm": 41, "633 nm": 37, "650 nm": 37}, "permittivity_at_633_nm": {"ε1": 9.6, "ε2": 10}, "dip_in_reflectance": {"wavelength_nm": 650, "reflectance_percent": 37}, "interband_ε2": {"0.5 eV": 8.2, "0.75 eV": 6.8, "1 eV": 8.7, "1.25 eV": 12, "1.5 eV": 11, "2 eV": 10, "3 eV": 12, "5 eV": 7.7}, "colour_CIELAB": {"L*": 70, "a*": -3, "b*": -2, "C*": 4}, "sunlight_absorbed_by_an_opaque_piece_percent": 57, "daylight_through_a_10_nm_film_percent": 32, "width_of_hyperbolic_range_eV": 0.51, "absorption_of_a_small_sphere_in_water_um2_per_um3": {"400 to 700 nm": 11, "700 to 1350 nm": 7.6}, "mean_interband_ε2_from_800_to_2500_nm": 9.2}, "structure": {"cell": {"a": 3.447, "b": 4.432, "c": 12.188}, "sites": [["Sc", "2a", 0, 0, 0], ["Sc", "4j", 0.5, 0, 0.3094], ["Ir", "2c", 0.5, 0.5, 0], ["C", "8l", 0, 0.3364, 0.3722]], "relaxed_in": "r²SCAN", "starting_structure": "a calculated one from the Materials Project"}, "ground_state": {"method": "r²SCAN", "program": "dft", "energy_above_hull_meV_per_atom": 0, "magnetic_order": "none"}, "notes_on_the_results": {"notes": ["The free electrons' plasma energy is 3.70 eV (4.0 along a, 4.8 along b and 1.6 along c). The plasmon is given for light polarised along b, where the crystal conducts best. That polarisation's ε₁ first rises through zero at 1.09 eV, but with an ε₂ of 11 that is too damped to count as a plasmon. The lowest zero that is sharp, or has little loss, is the plasmon at 14.19 eV.", "Up to 8 eV, the mean ε₂ of the transitions between bands has a local peak of 15 at 2.6 eV. For light polarised along b, the ε₂ of the transitions between bands is already over 1 at 0.3 eV, the lowest energy that is looked at, so no onset is given. A clear window, in which it stays under 1 just above the plasmon, is looked for only where the plasmon lies under 5 eV.", "At 633 nm, depending on the polarisation, it reflects 34% along a, 41% along b and 35% along c, a contrast of 7 points.", "Between 0.5 and 5 eV, a small sphere of it in water absorbs with its most prominent peak at 0.99 eV, where its cross-section for each volume is 9.9 μm² per μm³ and ε is −1.9 + 5.4i for the polarisation that absorbs most. By 5 eV that cross-section has risen further, to 49. The sphere's plasmon needs ε₁ near −3.5 and a small ε₂.", "From 0.40 eV to 0.91 eV the crystal is hyperbolic: ε₁ is negative for one polarisation and positive for another, and in both larger in size than ε₂. The loss matters least at 0.70 eV, where ε is −18 + 8.0i along a, −33 + 16i along b and 19 + 8.4i along c. Its lower end is set by the positive ε₁, where ε is 8.2 + 9.2i along c. Its upper end is set by the negative ε₁, where ε is −10 + 11i along b."]}, "run_times": {"this_property": ["r²SCAN single point with independent-particle optics (8 atoms, 640 k-points, 51 empty bands): 8.6 min on 4 vCPUs (AMD EPYC)."]}}